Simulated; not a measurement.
{"formula": "Ti2NbCu2Zn5", "space_group": "P4/mbm", "property": "Bader charges", "method": {"name": "r²SCAN, with Bader's analysis of the density", "program": "our DFT code", "known_error": "In our tests on over 100 crystals, our DFT code's and VASP's mean charges of an element differed by 0.01 e in the median, and by about 0.3 e at most, in perchlorates, where our DFT code's match a calculation with all the electrons."}, "notes": ["Sites are numbered by element in the order of the structure's list, and are given only where an element's atoms differ by 0.05 e or more.", "A Bader charge is not an oxidation state: in a salt it's usually smaller, and in an alloy it also counts how the atoms share the space.", "Our own script averages the atoms' charges, and gives any maximum of the density on a bond between two like atoms of a non-metal or metalloid to those atoms.", "Electrons between the atoms, as in an electride, count as an atom's unless the density has a maximum there."], "values": {"mean_charges_e": {"Ti": 1.3, "Nb": 0.53, "Cu": -0.73, "Zn": -0.33}, "charges_of_unlike_sites_e": {"Zn1": -0.23, "Zn2": -0.36}, "mean_basin_volumes_Å3": {"Ti": 11.6, "Nb": 17.6, "Cu": 14.3, "Zn": 14.9}}, "structure": {"cell": {"a": 8.435, "c": 4.045}, "sites": [["Ti", "4g", 0.1797, 0.6797, 0], ["Nb", "2a", 0, 0, 0], ["Cu", "4g", 0.3836, 0.8836, 0], ["Zn", "2c", 0, 0.5, 0.5], ["Zn", "8j", 0.062, 0.2097, 0.5]], "relaxed_in": "r²SCAN", "starting_structure": "a calculated one from the Alexandria database"}, "ground_state": {"method": "r²SCAN", "program": "our DFT code", "energy_above_hull_meV_per_atom": 86, "magnetic_order": "none"}, "run_times": {"this_property": ["Our DFT code, r²SCAN single point with Bader charges (20 atoms, 300 k-points): 14 s on 16 vCPUs (AMD EPYC)."]}}